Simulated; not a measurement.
{"formula": "La2Ni3PtSb4", "space_group": "P-4m2", "property": "optical response and colour of a metal", "method": {"name": "r²SCAN", "program": "dft", "known_error": "In our tests on 21 metals, its reflectance near 633 nm missed the measured one by 4 percentage points in the median, but by 19 to 28 in copper, TiN and AuAl₂, and in an earlier test by 38 in VN."}, "notes": ["The spectrum is that of independent particles, without local fields or spin–orbit coupling. The free electrons' damping isn't calculated, but taken as 0.1 eV. The transitions between bands are smeared by 0.1 eV, and their lifetimes, which would smooth peaks and dips, are left out.", "A reflectance is a flat surface's at normal incidence, and the colour is that of its mirror reflection in daylight. They and ε are means over polarisations. The film is free-standing and has that mean ε, and the sunlight is AM1.5G. The sphere is far smaller than the wavelength, and a value for a range is a mean over photon energy. The dip is the lowest clear local minimum from 390 to 750 nm, and its place is only rough.", "r²SCAN misplaces the f levels of La, so the transitions from or to them are unreliable.", "The lowest plasmon is taken as the first energy at which ε₁ rises through zero with an ε₂ under 2, or under 5 if that zero is sharp. The strongest peak of energy loss can lie far higher. Over 8 eV ε₁ often grazes zero, so the plasmon can be many eV wide, and another zero could have counted. Its energy hasn't been tested against measurement."], "values": {"unscreened_plasma_energy_of_free_electrons_eV": 3.7, "least_unscreened_plasma_energy_over_polarisations_eV": 3.12, "polarisation_of_plasmon_and_onset": "across c", "lowest_plasmon_eV": 14.79, "interband_onset_eV": null, "reflectance_percent": {"450 nm": 43, "550 nm": 48, "633 nm": 51, "650 nm": 51}, "permittivity_at_633_nm": {"ε1": 0.14, "ε2": 16}, "dip_in_reflectance": {"wavelength_nm": 390, "reflectance_percent": 41}, "interband_ε2": {"0.5 eV": 54, "0.75 eV": 43, "1 eV": 27, "1.25 eV": 20, "1.5 eV": 19, "2 eV": 16, "3 eV": 12, "5 eV": 8.3}, "colour_CIELAB": {"L*": 75, "a*": 0, "b*": 5, "C*": 5}, "sunlight_absorbed_by_an_opaque_piece_percent": 46, "daylight_through_a_10_nm_film_percent": 30, "width_of_hyperbolic_range_eV": 0.0, "absorption_of_a_small_sphere_in_water_um2_per_um3": {"400 to 700 nm": 17, "700 to 1350 nm": 6.8}, "mean_interband_ε2_from_800_to_2500_nm": 32}, "structure": {"cell": {"a": 4.569, "c": 10.018}, "sites": [["La", "2g", 0, 0.5, 0.2436], ["Ni", "1a", 0, 0, 0], ["Ni", "2g", 0, 0.5, 0.6155], ["Pt", "1b", 0.5, 0.5, 0], ["Sb", "1c", 0.5, 0.5, 0.5], ["Sb", "1d", 0, 0, 0.5], ["Sb", "2g", 0, 0.5, 0.866]], "relaxed_in": "r²SCAN", "starting_structure": "a calculated one from the Alexandria database"}, "ground_state": {"method": "r²SCAN", "program": "dft", "energy_above_hull_meV_per_atom": 25, "magnetic_order": "none"}, "notes_on_the_results": {"notes": ["The free electrons' plasma energy is 3.70 eV (4.0 across c and 3.1 along c). The plasmon is given for light polarised across c, where the crystal conducts best. That polarisation's ε₁ first rises through zero at 2.43 eV, but with an ε₂ of 13 that is too damped to count as a plasmon. The lowest zero that is sharp, or has little loss, is the plasmon at 14.79 eV.", "For light polarised across c, the ε₂ of the transitions between bands is already over 1 at 0.3 eV, the lowest energy that is looked at, so no onset is given. A clear window, in which it stays under 1 just above the plasmon, is looked for only where the plasmon lies under 5 eV.", "At 633 nm, by axis, ε is −2.7 + 18i across c and 5.7 + 14i along c. Depending on the polarisation, it reflects 55% across c and 42% along c, a contrast of 13 points.", "The absorption of a small sphere of it in water has no strong, clear peak between 0.5 and 5 eV, but rises to 51 μm² per μm³ by 5 eV. The sphere's plasmon needs ε₁ near −3.5 and a small ε₂.", "From 3.85 eV to 5.79 eV, ε₁ is negative for one polarisation and positive for another, and that is the widest of several such stretches. But to count as hyperbolic it has to be larger in size than ε₂ in both, and no such range is 0.05 eV wide. Within that stretch it comes nearest at 5.40 eV, where ε is −1.3 + 8.4i across c and 1.6 + 9.5i along c."]}, "run_times": {"this_property": ["r²SCAN single point with independent-particle optics (10 atoms, 294 k-points, 147-point k-mesh for the optics, 182 bands, k·p interpolation between the k-points): 1.9 min on 4 vCPUs (AMD EPYC)."]}}